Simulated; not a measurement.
{"formula": "Na", "space_group": "Im-3m", "property": "the elastic constants, and the bulk, shear and Young's moduli", "method": {"name": "small strains, starting from the crystal as relaxed in revPBE", "program": "our DFT code", "run_in": "revPBE", "as_run": ["Our DFT code strained the relaxed crystal, in revPBE."], "in_general": "The cell is strained slightly along each independent direction, its atoms are relaxed, and the elastic constants are read from the stresses, in the ground state's own method and magnetic order. The moduli are Hill's means for a dense polycrystal at 0 K. They say how a perfect crystal gives at first, and nothing of when it yields or breaks. Our DFT code, VASP or ABINIT gives the forces and stresses, and our own scripts fit the constants to them. Outside our DFT code they also relax the atoms, and they correct VASP's stress for its cutoff."}, "notes": ["Our DFT code strained the relaxed crystal, in revPBE."], "caution": "Some of these results are doubtful; see the notes after them.", "structure": {"cell": {"a": 4.284}, "sites": [["Na", "2a", 0, 0, 0]], "relaxed_in": "revPBE", "starting_structure": "a measured one from the Crystallography Open Database"}, "values": {"bulk_modulus_in_GPa": 7, "shear_modulus_in_GPa": 3, "Young's_modulus_in_GPa": 7}, "notes_on_the_results": {"notes": ["Elastic constants in GPa (atoms relaxed under strains of about 2%): C₁₁ = 7.9, C₁₂ = 6.6, C₄₄ = 5.7.", "A polycrystal, by Hill's mean: bulk modulus 7.0 GPa, shear modulus 2.6 GPa, Young's modulus 6.9 GPa, Poisson's ratio 0.34. The crystal is so anisotropic that the mean is only a rough guide, since Reuss's and Voigt's bounds put the shear modulus between 1.4 and 3.7 GPa."]}, "run_times": {"this_calculation": ["Our DFT code, revPBE relaxation in a fixed cell for the elastic constants, 2 runs (1 atom, 22×22×22 k-mesh, 1 step): 5 to 6 s each on 4 vCPUs (AMD EPYC)."]}}